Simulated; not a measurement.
{"formula": "CuAlS2", "space_group": "I-42d", "property": "doping limits", "method": {"name": "r²SCAN supercells of the charged native defects, at one k-point, corrected for their size, and set against HSE06's band edges", "program": "VASP 6.6.1, with our DFT code for the band edges and the permittivity, and pydefect 0.10.1 for the correction", "known_error": "Where two crystals' limits differed by 0.75 eV or more, the one with the lower value had reached the higher measured carrier density in 26 of 26 p-type pairs, mostly against three oxides, and 36 of 47 n-type ones, and in wide gaps the limits can be too hopeful by 0.7 eV or more."}, "notes": ["The limits are from vacancies of Cu, Al and S; interstitial Cu, Al and S; the antisites S on Cu, S on Al, Cu on S, Al on S, Al on Cu and Cu on Al. Net charges are in brackets, with any spin. With its electrons paired, each is taken at its usual charges, or, if it has none, at growing charges of both signs, up to one that is too great for it, and beyond 4 only as far as its ions' full charges lead. Unpaired electrons are tried where one of those states has a level for them. A listed state needn't be the defect's stable one anywhere in the gap, and at a high charge may include carriers that the host traps beside it. The supercell has 48 atoms, and its images lie 9.9 Å apart. There, at one mean-value k-point, away from Γ, VASP relaxed 55 defect structures with PBEsol, and then, with r²SCAN, each defect's best at each charge that it held. A relaxation stops, often at its first step in the second functional, once it is predicted to gain under 4 meV more in the first or 8 meV in the second, and that gain is counted. One that runs out of steps may have up to 50 meV left. The size correction (after Kumagai and Oba) uses a static permittivity of 7.8 to 8.1 by axis.", "A limit is the Fermi level at which the first of these native defects costs nothing, and says nothing of whether a dopant dissolves or is shallow.", "Aligned by the mean electrostatic potential, HSE06's valence-band top lies 0.82 eV below r²SCAN's, and its conduction-band bottom 0.04 eV above r²SCAN's, whose gap is 2.29 eV with the supercell's settings. HSE06 can make a gap this wide too narrow, and both limits too hopeful. In our tests the limits were up to 0.7 eV too hopeful in main-group oxides and nitrides, and the gaps fell shortest in salts, while those of titanates and a tantalate were about right. The chemical potentials are bounded by the crystal's competing phases, calculated in our DFT code with r²SCAN at 0 K. Any lower form of its own formula is ignored.", "The remaining notes are on the crystal's structure and ground state.", "r²SCAN puts Cu's and Ag's filled d levels too high, so such a compound's gap is typically 0.6 to 1.1 eV too narrow, and can close."], "values": {"host_band_gap_eV": 3.16, "p_type_limit_above_valence_band_eV": -0.26, "n_type_limit_below_conduction_band_eV": 1.48, "growth_for_these_limits": "the best for each doping"}, "structure": {"cell": {"a": 5.294, "c": 10.478}, "sites": [["Cu", "4a", 0, 0, 0], ["Al", "4b", 0, 0, 0.5], ["S", "8d", 0.2568, 0.25, 0.125]], "relaxed_in": "r²SCAN", "starting_structure": "a measured one from the Crystallography Open Database"}, "ground_state": {"method": "r²SCAN", "program": "our DFT code", "energy_above_hull_meV_per_atom": 0, "magnetic_order": "none"}, "notes_on_the_results": {"notes": ["p-type limit: −0.26 eV, counted from the valence-band top into the gap, and so inside the band. Only with the Fermi level there would Al on Cu (2+) cost nothing. In a gap this wide, the error in that edge leaves it open whether p-type doping is hindered. This is in the growth that favours p-type doping most, with chemical potentials, counted from the elements at 0 K, of −0.62 eV for Cu, −3.27 eV for Al and 0.00 eV for S, in equilibrium with elemental S and solid Cu₃AlS₄ from our own calculations. The limit depends on how stable solid Cu₃AlS₄ really is, for which only a predicted structure was used.", "In that growth, with the Fermi level at the valence-band top, the formation energies, in the order in which the donors would pin it, are 0.53 eV for Al on Cu (2+), 1.06 eV for interstitial Cu (+), 3.57 eV for interstitial Al (3+), 2.55 eV for the S vacancy (2+), 1.74 eV for S on Al (+), 2.01 eV for S on Cu (+), 4.85 eV for interstitial Al (2+, spin 1/2), 2.65 eV for Al on Cu (+, spin 1/2), 8.17 eV for Al on S (3+), 6.41 eV for Al on S (2+, spin 1/2), 3.61 eV for Cu on S (+), 4.30 eV for the S vacancy (+, spin 1/2) and 6.96 eV for Al on S (+). Where a defect costs more at a greater charge, by these energies it never takes that charge with the Fermi level in the gap. Al on Cu (2+) has 4 S at 2.27 Å, where Cu had 4 S at 2.31 Å.", "n-type limit: 1.48 eV, counted from the conduction-band bottom into the gap. With the Fermi level there, the Cu vacancy (−) and Cu on Al (−, spin 1/2) cost nothing. This is in the growth that favours n-type doping most, with chemical potentials, counted from the elements at 0 K, of 0.00 eV for Cu, −2.31 eV for Al and −0.78 eV for S, in equilibrium with elemental Cu.", "In that growth, with the Fermi level at the conduction-band bottom, the formation energies, in the order in which the acceptors would pin it, are −1.48 eV for the Cu vacancy (−), −1.48 eV for Cu on Al (−, spin 1/2), −2.78 eV for Cu on Al (2−), −2.40 eV for the Al vacancy (3−), −1.36 eV for the Al vacancy (2−, spin 1/2), 1.42 eV for interstitial S (2−), 2.77 eV for the S vacancy (3−, spin 1/2), 2.06 eV for the S vacancy (2−), 3.65 eV for Cu on S (3−), 5.00 eV for Cu on S (4−, spin 1/2), 3.12 eV for Cu on S (2−, spin 1/2), 8.06 eV for Al on S (4−, spin 1/2), 6.50 eV for Al on S (3−), 2.17 eV for interstitial S (−, spin 1/2), 2.31 eV for the S vacancy (−, spin 1/2), 2.81 eV for Cu on S (−), 5.71 eV for Al on S (2−, spin 1/2) and 5.88 eV for Al on S (−, spin 1). Where a defect costs more at a greater charge, by these energies it never takes that charge with the Fermi level in the gap. Around the Cu vacancy (−), its 4 nearest S (at first 2.31 Å away) move about 0.05 Å inwards.", "S on Cu (3+), S on Cu (2+), S on Al (3+), S on Al (2+), Cu on S (3+), Cu on S (2+), Al on S (5+) and Al on S (4+) are left out, since each doesn't hold that charge here, and takes electrons from the valence band or from distant atoms. Whether a defect holds a charge was tested only in PBEsol or r²SCAN, so a state that is left out might be held with the Fermi level between r²SCAN's band edge and HSE06's. The p-type limit lies beyond r²SCAN's own band edge, so such a state could pin the Fermi level sooner. A hole or an electron in a wide orbital that is made of a band's own states is taken to move with that band's edge from r²SCAN to HSE06. The formation energies above include that change, which is 1.64 eV for Al on S (3+) and 0.04 eV for Al on S (4−, spin 1/2)."]}, "run_times": {"this_property": ["Our DFT code, r²SCAN single point (8 atoms, 75 k-points): 2 s on 4 vCPUs (AMD EPYC).", "Our DFT code, HSE06 single point with band energies (8 atoms, 75 k-points, bands at 2 k-points): 17 s on 16 vCPUs (AMD EPYC).", "Our DFT code, r²SCAN single point with band energies (8 atoms, 147 k-points, bands at 4 k-points): 3 s on 4 vCPUs (AMD EPYC).", "Our DFT code, r²SCAN DFPT Γ-point phonons, permittivity and Born charges with their ground state (8 atoms, 5×5×5 k-mesh, 6×6×6 k-mesh for the field's response in a reduced basis): 66 s on 16 vCPUs (AMD EPYC).", "pydefect, finite-size charge corrections, 87 runs: 1 to 3 s each on 4 vCPUs, summing to 3.0 min.", "Its runs, timed or not, include those on the perfect crystal, and any on an element, but not those behind its hull of competing phases."]}}